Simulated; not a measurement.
{"formula": "Ca5Pd2Au", "space_group": "I4/mcm", "property": "plasma frequency and Fermi velocity", "method": {"name": "r²SCAN", "program": "The DFT code and BoltzTraP2 26.3.1", "known_error": "In our tests on 28 metals, its plasma frequencies missed the measured ones by 13% in the median and were mostly too high, most of all in the magnets Fe and FeSn, at 1.7 and 2.6 times the measured."}, "notes": ["BoltzTraP2 interpolated the bands from 851 irreducible k-points. The sums over the Fermi surface are at 300 K, without spin–orbit coupling. The plasma frequency is Drude's, unscreened. All electrons are taken to have one mean free path λ, which isn't calculated. Correlations that make electrons heavier are left out."], "structure": {"cell": {"a": 7.674, "c": 14.467}, "sites": [["Ca", "4c", 0, 0, 0], ["Ca", "16l", 0.1705, 0.6705, 0.1404], ["Pd", "8h", 0.3742, 0.8742, 0], ["Au", "4a", 0, 0, 0.25]], "relaxed_in": "r²SCAN", "starting_structure": "a calculated one from the Alexandria database"}, "values": {"plasma_frequency_eV": 2.75, "rms_fermi_velocity_1e5_m_per_s": 3.54, "resistivity_times_mean_free_path_1e-16_ohm_m2": 25.3, "lowest_plasma_frequency_eV": 2.61, "highest_plasma_frequency_eV": 2.82, "resistivity_times_mean_free_path_along_best_axis_1e-16_ohm_m2": 24.9, "resistivity_times_mean_free_path_along_worst_axis_1e-16_ohm_m2": 26.2}, "ground_state": {"method": "r²SCAN", "program": "dft", "energy_above_hull_meV_per_atom": 0, "magnetic_order": "none"}, "notes_on_the_results": {"notes": ["The plasma frequency is 2.82 eV in the ab plane and 2.61 along c, with a root mean square of 2.75. On their own k-mesh, these sums have 0.61 states per eV and atom at the Fermi level.", "The resistivity times λ is 24.9 × 10⁻¹⁶ Ω m² in the ab plane and 26.2 along c, with a harmonic mean of 25.3."]}, "run_times": {"this_property": ["r²SCAN single point with band energies, 9 runs (16 atoms, 5×5×5 k-mesh): from 14 s (bands at 27 k-points) to 84 s (bands at 320 k-points) on 16 vCPUs, summing to 5.8 min.", "BoltzTraP2, band interpolation and Boltzmann transport, 5 runs (16 atoms, 8 bands): from 3 s (27 irreducible k-points) to 10 s (851 irreducible k-points) on 4 vCPUs (AMD EPYC), summing to 24 s.", "Together these used 95 vCPU-minutes."]}}